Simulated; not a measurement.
{"formula": "SiAs2", "space_group": "Pa-3", "property": "relaxed structure and ground state", "method": {"name": "PBE+D3", "program": "dft", "in_general": "The crystal is relaxed with density functional theory in a plane-wave PAW code, using PBE+D3, with spin. That is PBE, a GGA functional, with the D3(BJ) correction for dispersion forces. DFT starts from a learned potential's guess (PET-MAD or PET-OMat) where that lies near the starting structure, and from the starting structure too where the guess goes far. A few collinear magnetic orders are tried wherever a moment survives, and the relaxation keeps the starting symmetry unless such an order lowers it. All this is at 0 K, for perfectly ordered crystals, without zero-point energy, spin–orbit coupling or a Hubbard U."}, "structure": {"cell": {"a": 6.012}, "sites": [["Si", "4a", 0, 0, 0], ["As", "8c", 0.3835, 0.3835, 0.3835]], "relaxed_in": "PBE+D3", "starting_structure": "a calculated one from the Materials Project", "before_relaxation": {"space_group": "Pa-3", "cell": {"a": 6.104}, "sites": [["Si", "4a", 0, 0, 0], ["As", "8c", 0.3843, 0.3843, 0.3843]]}}, "values": {"volume_Å3_per_atom": 18.11, "density_g_per_cm3": 5.44, "formation_energy_eV_per_atom": -0.011, "band_gap_eV": 0.0, "magnetic_order": "none"}, "notes_on_the_results": {"notes": ["Relaxed SiAs₂: space group Pa-3, 12 atoms in the primitive cell, 18.11 Å³ per atom, 5.44 g/cm³", "Neighbours: Si has 6 As at 2.51 Å [SiAs₆ octahedron, angles 86 to 94°]. As has 1 As at 2.43 Å and 3 Si at 2.51 Å.", "Formation energy: −0.011 eV per atom, from Si (space group Fd-3m) and grey As (space group R-3m).", "Magnetism: no moments survive from a start with parallel spins.", "Band gap (PBE+D3): none, so it is a metal. Its electrons could fill whole bands, but these overlap the next by at least 0.95 eV. The density of states at the Fermi level, averaged over about 0.1 eV, is 0.17 per eV per atom."]}, "run_times": {"this_calculation": ["PBE+D3 single point, 4 runs (12 atoms): from 5 s (54 k-points, spin-polarised) to 7 s (432 k-points) on 4 vCPUs (AMD EPYC), summing to 23 s.", "PBE+D3 relaxation (12 atoms, 250 k-points, 5 steps): 9 s on 4 vCPUs (AMD EPYC).", "PBE+D3 single point with band energies (12 atoms, 250 k-points, bands at 69 k-points): 9 s on 4 vCPUs (AMD EPYC).", "s-dftd3, D3 dispersion energies at several volumes (12 atoms): 2 s on 4 vCPUs (AMD EPYC).", "Together these used 2.9 vCPU-minutes."]}}